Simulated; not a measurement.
{"formula": "CuInZrTe3", "space_group": "Pnma", "property": "orbital make-up of the electronic states", "method": {"name": "r²SCAN+rVV10, with Löwdin's projections of the states", "program": "our DFT code", "known_error": "In our tests on 61 crystals, our DFT code and VASP agreed within 0.05 eV on a centre and 1 point on a share nine times in ten, but another choice of orbitals often changes a share by 10 to 60% of itself, and typically moves a centre by 0.1 eV, or by 0.3 for an early metal's d and 0.7 for a metal's p."}, "notes": ["Our DFT code projects the states on free atoms' orbitals, made orthogonal by Löwdin's method, and our own script averages over energy, so counts and shares are approximate.", "A shell's centre is the mean energy of the middle 80% of its filled states, over all its element's atoms, and its marks are the means around their 10% and 90% points. Its count includes its share of the bonds, so a formally empty shell has one too.", "Energies are from the Fermi level, and states are counted down to −12 eV, or −17 for In 5s, In 5p, Zr 4d, Te 5s and Te 5p. A shell may have gaps between its marks, so its centre is a mean and needn't be a level. Weight in a distant band can pull a mark far out, and the centre too.", "Densities of states are of both spins, and are converged to about 5%, except beside narrow peaks and in dips. Those at the Fermi level are averaged over about 0.1 eV, so beside a steep edge they take in its tail.", "The rest of the states lies in shells that aren't named, such as most elements' outer s, or in no orbital, as between the atoms. Most metals' empty p shells aren't projected on, so their neighbours' counts and shares take in part of that weight.", "These states are calculated without spin–orbit coupling, which would split In 5p and Te 5p.", "The remaining notes are on the crystal's structure and ground state.", "r²SCAN+rVV10 puts Cu's and Ag's filled d levels too high, so such a compound's gap is typically 0.6 to 1.1 eV too narrow, and can close."], "structure": {"cell": {"a": 15.083, "b": 4.07, "c": 10.933}, "sites": [["Cu", "4c", 0.0104, 0.25, 0.0938], ["In", "4c", 0.2638, 0.25, 0.5354], ["Zr", "4c", 0.4842, 0.25, 0.8178], ["Te", "4c", 0.0998, 0.25, 0.8839], ["Te", "4c", 0.1437, 0.25, 0.2481], ["Te", "4c", 0.4028, 0.25, 0.0658]], "relaxed_in": "r²SCAN+rVV10", "starting_structure": "a calculated one from the Open Quantum Materials Database"}, "values": {"filled_shells": {"Cu 3d": {"electrons_per_atom": 9.8, "centre_eV": -3.03, "lower_mark_eV": -4.1, "upper_mark_eV": -1.8}, "In 5s": {"electrons_per_atom": 1.8, "centre_eV": -4.04, "lower_mark_eV": -6.6, "upper_mark_eV": -1.1}, "In 5p": {"electrons_per_atom": 1.2, "centre_eV": null, "lower_mark_eV": null, "upper_mark_eV": -1.9}, "Zr 4d": {"electrons_per_atom": 2.9, "centre_eV": -3.08, "lower_mark_eV": null, "upper_mark_eV": -1.1}, "Te 5s": {"electrons_per_atom": 1.7, "centre_eV": -11.72, "lower_mark_eV": -12.3, "upper_mark_eV": -8.8}, "Te 5p": {"electrons_per_atom": 4.5, "centre_eV": -3.28, "lower_mark_eV": -5.5, "upper_mark_eV": -1.3}}, "states_at_the_fermi_level_per_eV_per_atom": 0.025, "mean_states_per_eV_per_atom_in_ranges_from_the_fermi_level": {"−1.5 to 0 eV": 0.39, "−0.3 to 0 eV": 0.039, "0 to 0.3 eV": 0.1, "0 to 1.5 eV": 0.55}, "shares_at_the_fermi_level_percent": {"Zr 4d": 56, "Te 5p": 23, "In 5s": 6, "Cu 3d": 4, "In 5p": 3, "Te 5s": 2, "the rest": 6}, "states_at_the_fermi_level_per_eV_per_atom_of_its_element": {"Cu 3d": 0.006, "In 5s": 0.009, "In 5p": 0.004, "Zr 4d": 0.083, "Te 5s": 0.001, "Te 5p": 0.012}}, "ground_state": {"method": "r²SCAN+rVV10", "program": "our DFT code", "energy_above_hull_meV_per_atom": 62, "magnetic_order": "none"}, "notes_on_the_results": {"notes": ["Part of In 5p lies far down, among the s bands, which pull its lower mark down to −11.9 eV, and can pull its centre too, which comes out at −5.38 eV, so neither is given as a value.", "Part of Zr 4d lies far down, among the s bands, which pull its lower mark down to −7.8 eV, so that isn't given as a value.", "Within 1.5 eV of the Fermi level the density of states, per eV and atom and averaged over about 0.1 eV, is highest (0.93) at +0.95 eV. Within 1.5 eV of the Fermi level it is lowest (0.018) at −0.05 eV."]}, "run_times": {"this_property": ["Our DFT code, r²SCAN+rVV10 single point with density of states (24 atoms, 108 k-points, 480-point k-mesh for the density of states): 1.9 min on 16 vCPUs (AMD EPYC)."]}}